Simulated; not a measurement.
{"formula": "K2Pd3Te4", "space_group": "Fmmm", "property": "electric field gradients and quadrupole couplings", "method": {"name": "r²SCAN+rVV10", "program": "dft", "known_error": "In our tests on 74 crystals, 83 quadrupole couplings of various elements lay typically 10% from the measured ones, and within 25% four times in five, though small ones can be far off."}, "notes": ["The gradients are for atoms at rest. Vzz is the tensor's principal value of largest size. A coupling is the size of eQVzz/h, for the isotope's tabulated quadrupole moment Q (Stone, IAEA, INDC(NDS)-0833, 2021). A site's number counts its element's sites in the structure's order.", "Spin–orbit coupling is left out, which can move the gradients at and beside Te. In our tests it moved some heavy elements' by next to nothing, and Bi's in Bi₂Se₃ by over half.", "The remaining notes are on the crystal's structure and ground state.", "Without spin–orbit coupling, a narrow gap in r²SCAN+rVV10 of a compound of Sb, Te, Hg or Tl can be too wide as well as too narrow."], "caution": "Some of these results are doubtful; see the notes after them.", "values": {"sites": {"K": {"Vzz_1e21_V_per_m2": 1.32, "asymmetry": 0.07, "Vzz_axis": "along c (towards a neighbouring K)", "isotope": "39K", "quadrupole_coupling_size_MHz": 1.92, "highest_NQR_line_MHz": 0.961}, "Pd1": {"Vzz_1e21_V_per_m2": null}, "Pd2": {"Vzz_1e21_V_per_m2": null}, "Te": {"Vzz_1e21_V_per_m2": -2.33, "asymmetry": 0.22}}}, "structure": {"cell": {"a": 6.457, "b": 12.017, "c": 13.525}, "sites": [["K", "8i", 0, 0, 0.3625], ["Pd", "4a", 0, 0, 0], ["Pd", "8e", 0.25, 0.25, 0], ["Te", "16m", 0, 0.161, 0.1314]], "relaxed_in": "r²SCAN+rVV10", "starting_structure": "a calculated one, made by putting other elements into a structure from the Materials Project or the Crystallography Open Database and relaxing it with the learned potential PET-OMat"}, "ground_state": {"method": "r²SCAN+rVV10", "program": "dft", "energy_above_hull_meV_per_atom": 7, "magnetic_order": "none"}, "notes_on_the_results": {"notes": ["In 10²¹ V/m², Vzz comes out as −2.82 (asymmetry 0.64) at Pd1 and −4.53 (asymmetry 0.81) at Pd2. That isn't given as a value, since it's what is left of large parts that cancel, on which our codes have disagreed.", "Where the asymmetry is near 1, Vzz's sign and axis say little."]}, "run_times": {"this_property": ["r²SCAN+rVV10 single point with electric field gradients (9 atoms, 160 k-points): 62 s on 4 vCPUs (Intel Xeon)."]}}